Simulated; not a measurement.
{"material": "amorphous SiO₂/largely crystalline HfO₂ with an oxide layer of 75% Ta and 25% In", "family": "dipole layers between amorphous silica and largely crystalline hafnia", "design": {"dopant": "In", "codopant": "Ta", "share": 75}, "added_cations_1e14_per_cm2": {"In": 1.81, "Ta": 5.44}, "method": "Learned potentials made this structure. NEP89 quenched the two films, and PET-MAD relaxed them, and then, with every mass set to 25 u, melted the middle of the stack at 5000 K, held it at 3200 K for 4.5 ps, cooled it to 1400 K in 9 ps and then to 100 K, and relaxed it. r²SCAN at 500 eV (PAW, Γ point, dipole correction) then relaxed it for up to 12 steps, towards 0.12 eV/Å. Atoms tagged 0 stayed where the potentials put them, and those tagged 2 moved as one body. The undoped stacks' and crystalline oxides' values were calculated beforehand in the DFT code, with the same PAW files. A threshold shift is the vacuum step of a blank, which is the same stack with a layer of HfO₂, less this stack's.", "check_against_measurements": "This method missed its check: for six elements, differences between mean shifts were 0.32 V off, where 0.25 was allowed and predicting no change gives 0.44. That supports a large change's direction, and not its size. The other quantities are unchecked. No measured shift was compared for In.", "limits": "There is no silicon channel, gate metal or fixed charge, and the layer was put at the interface by hand. The potentials have no explicit long-range electrostatics. PET-MAD's energies favour large dipoles more than r²SCAN's do, so it probably exaggerates differences between layers. The slab's free faces can set its gap. The melt's height is fixed by an assumed volume for each oxide, which the added thickness mostly repeats.", "note": "This is one small glass. Its step scatters from glass to glass by 0.6 to 1.2 V, depending on the layer, so only the mean of many is a prediction. A state's shares are as the DFT code divides it among the atoms, and another division would give other shares.", "zero_of_the_shifts": "The blank only adds HfO₂ to HfO₂, which should shift nothing, yet its vacuum step lies 0.26 ± 0.05 V from that of the stack with no layer, for an unknown cause. So the zero of these shifts is unsure by about that much, and those from the blank were mostly more negative than the measured ones. This layer's mean shift is negative from the blank and positive from the stack with no layer, so the calculation doesn't show which way it moves a threshold.", "threshold_shift_of_all_cells_V": {"mean": -0.148, "standard_error": 0.063, "cells": 125, "mean_from_the_stack_with_no_layer": 0.108}, "r2SCAN": {"vacuum_step_hafnia_less_silica_eV": -1.506, "slab_gap_eV": 3.714, "highest_filled_state_shares": {"O": 0.95, "Si": 0.0, "Hf": 0.04, "Ta": 0.0, "In": 0.0}, "lowest_empty_state_shares": {"O": 0.37, "Si": 0.01, "Hf": 0.02, "Ta": 0.59, "In": 0.01}, "threshold_shift_V": -0.39, "largest_force_left_eV_per_angstrom": 0.109, "dopants": {"In": {"effective_coordination_number": 4.3, "oxygen_bond_angstrom": 2.062, "share_of_its_oxygens_on_Si": 0.56, "share_of_its_oxygens_on_Hf": 0.11}, "Ta": {"effective_coordination_number": 5.15, "oxygen_bond_angstrom": 1.955, "share_of_its_oxygens_on_Si": 0.23, "share_of_its_oxygens_on_Hf": 0.54}}, "Si_O_Si_bridges": 43, "oxygens_on_one_Si": 10, "O_O_bonds": 0}, "structure_from_the_learned_potentials": {"cell_angstrom": [10.5, 10.5, 30.0], "elements": "O O O O Si Si O Si Si Si Si O O Si O O O O Si O O O Si O O O Si Si O Si Si Si Si O O O O Si O O O Si O Si O O O O Si O O O O O O Si Si O Si O O O O O Si O O O O Si O O Hf O O O O O O O O O O O O O O Hf O Hf O Hf O O Hf O O O O O Hf Hf O Hf O O O O O Hf O Hf Hf Hf O Hf O Hf O Hf O O O O O O Hf Hf Hf O Hf O O O Hf Hf Hf O O O O Hf Hf O O Ta Ta O O O O O O Ta O O O Ta O O O Ta O O Ta O O In In O", "tags": "11100110101111110100100100100100010101110111101110000011010011101010010111211112112221122211221212112121222222211222121212121112221211212112111211111111111111111111111111", "positions_angstrom": [[9.737, 4.081, 15.262], [0.544, 6.96, 13.393], [0.394, 4.295, 12.984], [1.158, 9.436, 7.488], [10.282, 9.322, 8.295], [3.58, 4.94, 14.358], [5.546, 0.015, 18.606], [3.871, 9.848, 6.803], [10.151, 3.187, 13.897], [7.702, 5.45, 6.754], [3.591, 0.315, 9.625], [4.032, 7.256, 10.856], [1.194, 5.806, 11.089], [9.455, 9.64, 14.165], [2.3, 8.691, 12.344], [8.904, 2.583, 13.1], [6.388, 6.367, 6.555], [0.273, 1.045, 11.694], [8.786, 3.986, 9.147], [4.925, 8.612, 6.633], [10.214, 4.729, 9.186], [4.45, 1.598, 9.124], [5.206, 7.167, 7.316], [8.251, 1.036, 11.061], [5.641, 7.363, 8.881], [8.546, 9.056, 5.715], [1.524, 8.217, 13.713], [4.771, 2.083, 7.611], [7.656, 3.997, 6.02], [1.106, 4.66, 9.946], [1.164, 9.407, 5.877], [3.706, 4.853, 8.211], [9.131, 0.048, 6.118], [4.754, 4.969, 9.436], [3.899, 6.18, 7.275], [8.431, 3.597, 10.632], [9.299, 10.493, 7.747], [6.23, 4.647, 12.621], [7.799, 2.175, 17.192], [2.701, 7.91, 14.824], [9.624, 7.906, 7.834], [9.581, 0.049, 11.221], [2.728, 5.76, 13.24], [7.997, 2.506, 11.74], [2.109, 0.819, 9.953], [0.422, 7.996, 5.468], [1.28, 3.195, 10.558], [6.1, 5.745, 11.383], [5.208, 6.358, 10.154], [3.931, 3.467, 7.379], [6.352, 2.299, 7.479], [4.395, 0.877, 6.568], [0.125, 0.099, 5.411], [2.744, 9.601, 5.618], [6.529, 3.078, 12.14], [1.634, 1.758, 11.176], [9.46, 7.758, 6.198], [9.2, 9.686, 12.559], [7.792, 2.586, 6.825], [8.871, 6.288, 5.978], [4.85, 4.459, 13.487], [4.169, 9.947, 10.866], [7.434, 5.186, 13.533], [8.246, 1.367, 5.835], [3.801, 8.61, 11.691], [8.867, 2.793, 8.036], [6.063, 4.367, 18.774], [2.251, 5.004, 8.91], [7.91, 5.144, 8.36], [1.199, 5.656, 12.678], [3.472, 9.816, 8.391], [10.086, 9.625, 9.943], [4.56, 0.839, 20.436], [5.737, 9.771, 16.011], [1.528, 9.495, 24.586], [8.497, 9.47, 20.98], [0.804, 7.78, 18.816], [6.071, 7.711, 18.798], [3.135, 10.006, 17.248], [6.771, 5.997, 24.589], [5.772, 9.487, 20.804], [8.608, 4.332, 18.977], [1.843, 7.745, 22.769], [9.586, 9.5, 24.536], [9.582, 6.004, 24.544], [8.436, 8.435, 14.722], [0.493, 2.234, 20.574], [5.623, 0.747, 24.158], [4.373, 4.254, 22.576], [8.215, 6.0, 23.067], [8.524, 2.568, 20.887], [4.653, 7.736, 20.437], [4.373, 0.747, 22.571], [7.099, 4.249, 22.773], [7.312, 6.056, 19.277], [7.098, 0.748, 22.773], [2.84, 0.889, 19.244], [4.329, 6.007, 24.534], [3.231, 5.953, 20.878], [2.489, 2.948, 17.32], [5.627, 4.249, 24.161], [7.186, 9.372, 19.345], [7.097, 7.749, 22.776], [4.592, 4.272, 20.428], [1.846, 0.747, 22.769], [9.625, 0.749, 22.583], [9.585, 2.498, 24.538], [6.772, 9.499, 24.589], [1.844, 4.251, 22.763], [2.961, 9.496, 23.053], [4.33, 9.5, 24.526], [9.782, 0.594, 20.534], [2.072, 9.372, 19.116], [0.38, 0.747, 24.164], [9.624, 4.251, 22.584], [5.623, 7.748, 24.162], [0.039, 2.573, 17.433], [0.381, 4.248, 24.165], [0.537, 6.023, 20.612], [0.378, 7.746, 24.167], [8.526, 7.736, 19.155], [1.527, 5.994, 24.587], [7.997, 9.532, 17.292], [1.528, 2.501, 24.58], [4.959, 2.211, 18.125], [1.163, 4.097, 19.306], [7.313, 2.699, 19.113], [2.964, 5.998, 23.056], [8.213, 9.499, 23.065], [4.33, 2.499, 24.525], [9.943, 4.238, 20.519], [6.772, 2.498, 24.585], [4.31, 2.186, 15.811], [0.569, 9.516, 20.659], [8.215, 2.498, 23.064], [9.986, 7.749, 20.484], [2.962, 2.5, 23.051], [3.31, 2.646, 20.865], [5.85, 2.42, 20.56], [9.626, 7.746, 22.583], [8.524, 5.938, 20.952], [1.979, 6.049, 19.087], [9.16, 0.862, 17.12], [4.372, 7.747, 22.573], [7.8, 6.526, 16.857], [4.383, 8.768, 14.766], [1.491, 2.203, 18.912], [0.668, 2.17, 14.658], [6.237, 4.055, 16.242], [3.246, 9.453, 20.834], [3.97, 5.294, 15.875], [2.759, 1.882, 12.29], [4.834, 8.579, 12.972], [4.608, 0.569, 16.966], [5.701, 7.45, 15.322], [0.548, 9.328, 14.347], [8.303, 0.717, 19.135], [4.663, 3.871, 17.125], [1.198, 5.428, 17.061], [3.681, 10.492, 14.695], [0.399, 0.478, 18.566], [7.266, 8.192, 16.148], [3.292, 7.714, 18.932], [2.4, 3.844, 14.772], [1.065, 3.8, 16.305], [3.679, 4.819, 18.622], [9.146, 0.351, 15.177], [7.84, 4.932, 15.48], [2.804, 1.791, 14.275], [5.818, 6.006, 20.694]]}, "structure_after_r2SCAN": {"cell_angstrom": [10.5, 10.5, 30.0], "elements": "O O O O Si Si O Si Si Si Si O O Si O O O O Si O O O Si O O O Si Si O Si Si Si Si O O O O Si O O O Si O Si O O O O Si O O O O O O Si Si O Si O O O O O Si O O O O Si O O Hf O O O O O O O O O O O O O O Hf O Hf O Hf O O Hf O O O O O Hf Hf O Hf O O O O O Hf O Hf Hf Hf O Hf O Hf O Hf O O O O O O Hf Hf Hf O Hf O O O Hf Hf Hf O O O O Hf Hf O O Ta Ta O O O O O O Ta O O O Ta O O O Ta O O Ta O O In In O", "tags": "11100110101111110100100100100100010101110111101110000011010011101010010111211112112221122211221212112121222222211222121212121112221211212112111211111111111111111111111111", "positions_angstrom": [[9.904, 4.115, 15.185], [0.628, 6.89, 13.456], [0.525, 4.247, 12.922], [1.158, 9.436, 7.488], [10.282, 9.322, 8.295], [3.7, 4.953, 14.239], [5.787, 0.131, 18.496], [3.871, 9.848, 6.803], [10.275, 3.16, 13.849], [7.702, 5.45, 6.754], [3.584, 0.317, 9.621], [4.051, 7.245, 10.858], [1.18, 5.823, 11.058], [9.468, 9.562, 14.164], [2.316, 8.656, 12.363], [8.98, 2.602, 13.1], [6.388, 6.367, 6.555], [0.308, 1.01, 11.698], [8.786, 3.986, 9.147], [4.925, 8.612, 6.633], [10.204, 4.755, 9.15], [4.45, 1.598, 9.124], [5.206, 7.167, 7.316], [8.293, 0.997, 11.101], [5.641, 7.363, 8.881], [8.546, 9.056, 5.715], [1.576, 8.184, 13.754], [4.771, 2.083, 7.611], [7.656, 3.997, 6.02], [1.086, 4.666, 9.922], [1.164, 9.407, 5.877], [3.706, 4.853, 8.211], [9.131, 0.048, 6.118], [4.752, 4.97, 9.435], [3.899, 6.18, 7.275], [8.519, 3.561, 10.635], [9.299, 10.493, 7.747], [6.346, 4.661, 12.524], [8.007, 2.255, 17.053], [2.788, 7.935, 14.842], [9.624, 7.906, 7.834], [9.618, 0.0, 11.239], [2.825, 5.775, 13.143], [8.071, 2.481, 11.746], [2.094, 0.824, 9.9], [0.422, 7.996, 5.468], [1.231, 3.187, 10.515], [6.189, 5.759, 11.301], [5.224, 6.36, 10.138], [3.931, 3.467, 7.379], [6.352, 2.299, 7.479], [4.395, 0.877, 6.568], [0.125, 0.099, 5.411], [2.744, 9.601, 5.618], [6.603, 3.07, 12.103], [1.63, 1.761, 11.128], [9.46, 7.758, 6.198], [9.259, 9.591, 12.546], [7.792, 2.586, 6.825], [8.871, 6.288, 5.978], [4.966, 4.493, 13.376], [4.14, 9.949, 10.876], [7.576, 5.216, 13.384], [8.246, 1.367, 5.835], [3.812, 8.598, 11.696], [8.867, 2.793, 8.036], [6.363, 4.426, 18.591], [2.251, 5.004, 8.91], [7.91, 5.144, 8.36], [1.274, 5.644, 12.64], [3.472, 9.816, 8.391], [10.106, 9.605, 9.939], [4.825, 0.99, 20.259], [5.894, 9.824, 15.926], [1.885, 9.597, 24.435], [8.83, 9.572, 20.831], [1.091, 7.861, 18.679], [6.451, 7.897, 18.29], [3.329, 10.074, 17.143], [7.127, 6.099, 24.438], [6.112, 9.486, 20.63], [8.931, 4.432, 18.818], [2.199, 7.847, 22.618], [9.943, 9.602, 24.386], [9.939, 6.106, 24.393], [8.464, 8.424, 14.814], [0.807, 2.325, 20.435], [5.98, 0.85, 24.007], [4.73, 4.357, 22.425], [8.572, 6.103, 22.916], [8.859, 2.68, 20.744], [4.932, 7.85, 20.296], [4.73, 0.85, 22.42], [7.455, 4.352, 22.622], [7.675, 6.133, 19.017], [7.454, 0.851, 22.622], [3.049, 0.981, 19.154], [4.686, 6.109, 24.383], [3.574, 6.052, 20.737], [2.683, 3.046, 17.17], [5.984, 4.351, 24.01], [7.509, 9.516, 19.193], [7.454, 7.851, 22.625], [4.922, 4.385, 20.26], [2.203, 0.85, 22.618], [9.982, 0.851, 22.432], [9.941, 2.601, 24.387], [7.128, 9.601, 24.438], [2.2, 4.353, 22.612], [3.318, 9.599, 22.902], [4.686, 9.602, 24.375], [10.099, 0.684, 20.386], [2.348, 9.455, 18.977], [0.737, 0.849, 24.013], [9.981, 4.353, 22.433], [5.979, 7.85, 24.011], [0.244, 2.664, 17.328], [0.738, 4.35, 24.014], [0.877, 6.124, 20.492], [0.735, 7.848, 24.016], [8.812, 7.854, 19.02], [1.884, 6.096, 24.436], [8.208, 9.675, 17.169], [1.884, 2.603, 24.429], [5.083, 2.288, 18.039], [1.439, 4.19, 19.159], [7.645, 2.802, 18.984], [3.32, 6.101, 22.905], [8.57, 9.601, 22.914], [4.687, 2.602, 24.374], [10.265, 4.344, 20.378], [7.128, 2.601, 24.434], [4.499, 2.224, 15.694], [0.885, 9.609, 20.527], [8.572, 2.601, 22.913], [10.294, 7.837, 20.342], [3.319, 2.602, 22.9], [3.674, 2.764, 20.733], [6.182, 2.513, 20.395], [9.982, 7.848, 22.432], [8.862, 6.034, 20.773], [2.266, 6.129, 18.942], [9.355, 0.93, 16.934], [4.729, 7.849, 22.422], [8.031, 6.453, 16.805], [4.485, 8.777, 14.758], [1.711, 2.278, 18.728], [0.793, 2.154, 14.618], [6.404, 4.08, 16.022], [3.571, 9.553, 20.682], [4.094, 5.309, 15.755], [2.79, 1.901, 12.206], [4.871, 8.552, 12.958], [4.805, 0.645, 16.85], [5.788, 7.471, 15.37], [0.57, 9.263, 14.382], [8.579, 0.835, 19.016], [4.88, 3.914, 16.977], [1.407, 5.534, 16.945], [3.824, 10.519, 14.624], [0.643, 0.539, 18.406], [7.292, 8.175, 16.326], [3.594, 7.8, 18.781], [2.536, 3.843, 14.646], [1.238, 3.914, 16.189], [3.962, 4.904, 18.489], [9.224, 0.399, 15.026], [8.017, 5.008, 15.316], [2.911, 1.783, 14.188], [6.153, 6.193, 20.387]]}, "run_times": ["melt and quench of 2 cells with the learned potential PET-MAD, 64 runs (170 atoms): 2,376 to 5,275 s each on 4 vCPUs (AMD EPYC, Intel Xeon).", "r²SCAN relaxation, 128 runs (170 atoms): 103 to 959 s each on 16 vCPUs (AMD EPYC, Intel Xeon).", "HSE06 single point, 4 runs (170 atoms): 453 to 756 s each on 16 vCPUs (AMD EPYC, Intel Xeon)."]}